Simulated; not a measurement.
{"formula": "Y3Ni2PdAl3", "space_group": "P-62m", "property": "optical response and colour of a metal", "method": {"name": "r²SCAN", "program": "dft", "known_error": "In our tests on 21 metals, its reflectance near 633 nm missed the measured one by 4 percentage points in the median, but by 19 to 28 in copper, TiN and AuAl₂, and in an earlier test by 38 in VN."}, "notes": ["The spectrum is that of independent particles, without local fields or spin–orbit coupling. The free electrons' damping isn't calculated, but taken as 0.1 eV. The transitions between bands are smeared by 0.1 eV, and their lifetimes, which would smooth peaks and dips, are left out.", "A reflectance is a flat surface's at normal incidence, and the colour is that of its mirror reflection in daylight. They and ε are means over polarisations. The film is free-standing and has that mean ε, and the sunlight is AM1.5G. The sphere is far smaller than the wavelength, and a value for a range is a mean over photon energy. The dip is the lowest clear local minimum from 390 to 750 nm, and its place is only rough.", "The lowest plasmon is taken as the first energy at which ε₁ rises through zero with an ε₂ under 2, or under 5 if that zero is sharp. The strongest peak of energy loss can lie far higher. Over 8 eV ε₁ often grazes zero, so the plasmon can be many eV wide, and another zero could have counted. Its energy hasn't been tested against measurement."], "structure": {"cell": {"a": 7.057, "c": 3.909}, "sites": [["Y", "3f", 0.4216, 0, 0], ["Ni", "2d", "1/3", "2/3", 0.5], ["Pd", "1a", 0, 0, 0], ["Al", "3g", 0.7559, 0, 0.5]], "relaxed_in": "r²SCAN", "starting_structure": "a calculated one from the Open Quantum Materials Database"}, "values": {"unscreened_plasma_energy_of_free_electrons_eV": 4.1, "least_unscreened_plasma_energy_over_polarisations_eV": 3.34, "polarisation_of_plasmon_and_onset": "along c", "lowest_plasmon_eV": 14.54, "interband_onset_eV": null, "reflectance_percent": {"450 nm": 53, "550 nm": 50, "633 nm": 51, "650 nm": 50}, "permittivity_at_633_nm": {"ε1": 1.4, "ε2": 18}, "dip_in_reflectance": {"wavelength_nm": 720, "reflectance_percent": 47}, "interband_ε2": {"0.5 eV": 50, "0.75 eV": 39, "1 eV": 33, "1.25 eV": 20, "1.5 eV": 13, "2 eV": 18, "3 eV": 13, "5 eV": 6.1}, "colour_CIELAB": {"L*": 77, "a*": 0, "b*": -3, "C*": 3}, "sunlight_absorbed_by_an_opaque_piece_percent": 41, "daylight_through_a_10_nm_film_percent": 25, "width_of_hyperbolic_range_eV": 0.0, "absorption_of_a_small_sphere_in_water_um2_per_um3": {"400 to 700 nm": 16, "700 to 1350 nm": 7.4}, "mean_interband_ε2_from_800_to_2500_nm": 30}, "ground_state": {"method": "r²SCAN", "program": "dft", "energy_above_hull_meV_per_atom": 41, "magnetic_order": "none"}, "notes_on_the_results": {"notes": ["The free electrons' plasma energy is 4.10 eV (3.3 across c and 5.3 along c). The plasmon is given for light polarised along c, where the crystal conducts best. That polarisation's ε₁ first rises through zero at 1.51 eV, but with an ε₂ of 13 that is too damped to count as a plasmon. The lowest zero that is sharp, or has little loss, is the plasmon at 14.54 eV.", "Up to 8 eV, the mean ε₂ of the transitions between bands has a local peak of 18 at 2.4 eV. For light polarised along c, the ε₂ of the transitions between bands is already over 1 at 0.3 eV, the lowest energy that is looked at, so no onset is given. A clear window, in which it stays under 1 just above the plasmon, is looked for only where the plasmon lies under 5 eV.", "At 633 nm, depending on the polarisation, it reflects 49% across c and 54% along c, a contrast of 5 points.", "Between 0.5 and 5 eV, a small sphere of it in water absorbs with its most prominent peak at 1.60 eV, where its cross-section for each volume is 12 μm² per μm³ and ε is −2.8 + 14i for the polarisation that absorbs most. By 5 eV that cross-section has risen further, to 83. The sphere's plasmon needs ε₁ near −3.5 and a small ε₂.", "From 2.01 eV to 2.48 eV, ε₁ is negative for one polarisation and positive for another, and that is the widest of several such stretches. But to count as hyperbolic it has to be larger in size than ε₂ in both, and no such range is 0.05 eV wide. Within that stretch it comes nearest at 2.34 eV, where ε is 2.5 + 18i across c and −2.3 + 17i along c."]}, "run_times": {"this_property": ["r²SCAN single point with independent-particle optics (9 atoms, 396 k-points, 130 bands, k·p interpolation between the k-points): 92 s on 4 vCPUs (AMD EPYC)."]}}